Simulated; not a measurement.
{"property": "hyperfine couplings of a paramagnetic defect, as ESR and ENDOR would see them", "host": "4H-SiC", "formula": "SiC", "defect": "C on a site of Si next to C on a site of Si", "symbol": "C_Si–C_Si", "charge": 1, "spin_S": "1/2", "lies_on": "the quasi-cubic site of Si and the quasi-cubic site of Si", "method": "Every coupling is calculated by DFT, and not measured, in the plane-wave PAW program VASP 6.6.1 (a patched build), with the tensors as in Szász, Hornos, Marsman and Gali (Phys. Rev. B 88, 075202). Each is under its method's name: the screened hybrid HSE06; DD-PBE0, an unscreened hybrid with a share of 1/ε∞ = 0.151 of exact exchange (with ε∞ from r²SCAN in our DFT code); the meta-GGA r²SCAN; or the GGA PBEsol. With less exact exchange a trapped carrier tends to spread further. The cell has 160 sites, on r²SCAN's lattice from our DFT code, with the Γ point alone, a cutoff of 400 eV and the PAW files C and Si_GW. The starting structure and the spin came from an earlier search over sites, shapes and spins, in r²SCAN and HSE06 in our DFT code. HSE06 relaxed it at that spin, aiming at forces under 0.05 eV/Å. Each method was then made self-consistent at that one structure and spin, from HSE06's orbitals. To show the one k-point's error, which is probably smaller in the hybrids, PBEsol was also run on a 2×2×2 Monkhorst–Pack mesh. The contact term includes VASP's perturbative term for the core's polarisation at C, which VASP finds with a GGA's potential in every method. It leaves out the frozen core's polarisation at Si. The calculation is scalar-relativistic, with no spin–orbit coupling, and so has no g shift and no orbital term. It has no vibrations either. Nuclear spins, moments and abundances are from EasySpin's table, after Stone (IAEA INDC(NDS)-0658 and 0650).", "lab_check": "For nuclei other than transition-metal guests' own, the method passed its check against 73 measured couplings of 45 centres: HSE06's median error in a coupling's size was 7%, with 65 within 30%. DD-PBE0's was 7%, r²SCAN's 10% and PBEsol's 19%. HSE06's median error in 16 measured quadrupole couplings' sizes was 8%, and 58 of 71 centres had the point group of their source's model. Signs weren't checked, and many of the measured values were read from abstracts or from others' tables. Another 8 measured centres have no finished calculation.", "known_error": "In tests in HSE06 on a few centres, the largest coupling of the atom with the most spin changed by up to 7% in a cell twice as large (5 centres, in SiC, AlN, Si₃N₄ and HfO₂), by up to 3% with a higher cutoff and finer grids (9 centres), and by under 1% when relaxed further (10). In the first two of those tests, weaker couplings changed by up to 11% and 6%. All of those were at the Γ point. For five more centres in smaller cells of InGaZnO₄, In₂O₃ and ZnO, three of them at a mean-value point, the higher cutoff and finer grids changed none by over 4%. In narrower gaps the spin reaches further, and the errors are larger: for Se⁺ in Si, in PBEsol, 512 sites on a mesh changed the nearest Si's coupling by about 20%, and a weaker one by over a factor of two. Each PAW file was tested on a few small radicals or free ions, against all-electron X2C in PySCF in the same functional, with the coupling's operator by our own code. Each isotope below has VASP's error in a for the worst test with s-like spin, and for the worst with pure p or d spin, whose a comes from polarisation alone, where there was such a test. Those errors are percentages of the all-electron HSE06 value, and a positive one lies on the side away from zero. With p or d spin, much of r²SCAN's and PBEsol's difference from HSE06 in a is this error in the core's treatment, so b and the atoms' spins compare the functionals more fairly. The field gradients weren't tested in that way. Quadrupole couplings of B, Zn, Ga, Ge and In may be somewhat off. Searching 61 defects again, with three times the random moves, found a lower state at 7 of their 183 stable charges (4%).", "definitions": "Couplings are for H = S·A·I, with the state's whole spin S, and include the sign of the isotope's magnetic moment. The isotropic part a is the contact term. The axial part b is half of the dipolar principal value of largest size, so an axial tensor has a + 2b along its axis and a − b across it. At g = 2, 28.0 MHz splits a line by 1 mT. Vzz is the electric field gradient's principal value of largest size, and η is |Vxx − Vyy|/|Vzz|. In the methods other than HSE06, b and Vzz are from the principal values whose axes lie nearest to HSE06's. An atom's spin is the net spin, in electrons, of all the space that is nearer to it than to any other atom, so a vacancy's is shared among its neighbours. The parts by angular momentum are those within its PAW sphere, which misses much of a diffuse orbital and can take in some of a neighbour's. Places are in Å from the defect's middle. They and the axes are in the Cartesian frame of the primitive cell below. A small v is a vacancy.", "structure_in_HSE06": {"in_words": "One C lies 0.47 Å from a 4-fold site of Si, with 3 C at 1.52 to 1.53 Å. One C lies on a 4-fold site of Si, with 4 C at 1.56 to 1.67 Å. Those two atoms are 3.53 Å apart.", "atoms_as_element_x_y_z_spin": ["C 0.78 1.58 0.08 0.00", "C -0.78 -1.58 -0.08 -0.01", "C 2.09 1.97 -0.59 0.01", "C -0.53 1.96 -0.58 0.03", "C 0.78 1.21 1.56 0.02", "C 0.54 -1.03 -0.70 0.69", "C -2.11 -0.76 -0.63 0.01", "C -0.79 -3.15 -0.63 0.06", "C -0.77 -1.53 1.59 0.01"]}, "spin_on_all_atoms_by_element": {"HSE06": {"C": 0.94, "Si": 0.07}, "DD-PBE0": {"C": 0.93, "Si": 0.07}, "r²SCAN": {"C": 0.94, "Si": 0.06}, "PBEsol": {"C": 0.91, "Si": 0.09}, "PBEsol on the mesh": {"C": 0.9, "Si": 0.1}}, "isotopes": {"¹³C": {"I": "1/2", "γ/2π_MHz/T": 10.708, "natural_abundance_percent": 1.07, "tests_on_radicals": {"with s-like spin": {"all_electron_a_in_HSE06_MHz": 288, "VASP's_error_percent": {"HSE06": 1, "r²SCAN": 9, "PBEsol": 5}}, "with pure p spin": {"all_electron_a_in_HSE06_MHz": 83.2, "VASP's_error_percent": {"HSE06": 5, "r²SCAN": 40, "PBEsol": 19}}, "VASP's_error_in_b_in_HSE06_percent": 3}}, "²⁹Si": {"I": "1/2", "γ/2π_MHz/T": -8.465, "natural_abundance_percent": 4.6832, "tests_on_radicals": {"with s-like spin": {"all_electron_a_in_HSE06_MHz": -416, "VASP's_error_percent": {"HSE06": 1, "r²SCAN": -5, "PBEsol": 2}}, "with pure p spin": {"all_electron_a_in_HSE06_MHz": -145, "VASP's_error_percent": {"HSE06": 3, "r²SCAN": -15, "PBEsol": 8}}, "VASP's_error_in_b_in_HSE06_percent": -1}}}, "about_the_shells": "No symmetry was imposed on the runs. The approximate point group has those of the crystal's operations that keep the nearby atoms within 0.07 Å (0.2 Å in a flexible network, if its bonds match), and the main spins and their couplings within 15%, in HSE06 or on a mesh if one was run. Spins and tensors are averaged over it, since the supercell and its k-point often have less symmetry than the defect. Where they split like nuclei by more than that, the group found is too low. A shell is the nuclei of one element that lie about as far from the defect's middle and whose principal values match within about 5% of the largest, by symmetry or by chance. Its values are their mean, and its place, neighbours and axis are those of one of them. Only the defect's own atoms, those with the most spin and the most strongly coupled are given, and none that lies nearly as close to the defect's image in the next cell. The values are for one frozen structure, whose spin can be gathered on fewer atoms than ESR finds. A real centre that hops or tunnels between like distortions shows their average, and one on another of the host's sites may differ.", "approximate_point_group": "C1", "shells": [{"nucleus": "¹³C", "count": 1, "role": "the defect's own", "place_Å": "-0.78 -1.58 -0.08", "from_the_nearest_atom_with_the_most_spin_Å": 1.56, "neighbours": "4 C at 1.56 to 1.67 Å", "spin_on_each_atom": {"HSE06": -0.009, "DD-PBE0": -0.006, "r²SCAN": -0.012, "PBEsol": 0.001, "PBEsol on the mesh": 0.001}, "spin_in_its_sphere_in_HSE06": {"s": -0.004, "p": -0.015}, "isotropic_a_MHz": {"HSE06": -24.6, "DD-PBE0": -21.9, "r²SCAN": -22.2, "PBEsol": -17.7, "PBEsol on the mesh": -17.4}, "core's_part_of_a_in_HSE06_MHz": 2.68, "axial_b_MHz": {"HSE06": 0.63, "DD-PBE0": 0.69, "r²SCAN": 0.63, "PBEsol": 0.87, "PBEsol on the mesh": 0.85}, "principal_values_in_HSE06_MHz": [-25.8, -24.6, -23.3]}, {"nucleus": "¹³C", "count": 1, "role": "the defect's own", "place_Å": "0.78 1.58 0.08", "from_the_nearest_atom_with_the_most_spin_Å": 2.73, "neighbours": "3 C at 1.52 to 1.53 Å", "spin_on_each_atom": {"HSE06": -0.004, "DD-PBE0": -0.003, "r²SCAN": -0.017, "PBEsol": 0.003, "PBEsol on the mesh": 0.011}, "spin_in_its_sphere_in_HSE06": {"p": -0.014}, "isotropic_a_MHz": {"HSE06": 8.66, "DD-PBE0": 9.18, "r²SCAN": 4.0, "PBEsol": 10.7, "PBEsol on the mesh": 9.44}, "core's_part_of_a_in_HSE06_MHz": 3.48, "axial_b_MHz": {"HSE06": -1.67, "DD-PBE0": -1.58, "r²SCAN": -3.07, "PBEsol": -0.94, "PBEsol on the mesh": -0.13}, "principal_values_in_HSE06_MHz": [10.4, 10.2, 5.31], "axis_of_b_in_HSE06": "0.07 0.92 0.38"}, {"nucleus": "¹³C", "count": 1, "role": "the one with the most spin in HSE06", "place_Å": "0.54 -1.03 -0.70", "neighbours": "1 C at 1.56 Å and 2 Si at 1.90 to 1.91 Å", "spin_on_each_atom": {"HSE06": 0.689, "DD-PBE0": 0.664, "r²SCAN": 0.684, "PBEsol": 0.588, "PBEsol on the mesh": 0.584}, "spin_in_its_sphere_in_HSE06": {"s": 0.026, "p": 0.351}, "isotropic_a_MHz": {"HSE06": 96.2, "DD-PBE0": 86.6, "r²SCAN": 152, "PBEsol": 68.4, "PBEsol on the mesh": 67.6}, "core's_part_of_a_in_HSE06_MHz": -72.9, "axial_b_MHz": {"HSE06": 62.4, "DD-PBE0": 61.0, "r²SCAN": 64.1, "PBEsol": 53.7, "PBEsol on the mesh": 53.1}, "principal_values_in_HSE06_MHz": [221, 34.6, 33.0], "axis_of_b_in_HSE06": "-0.06 0.94 0.35"}, {"nucleus": "¹³C", "count": 1, "place_Å": "-0.79 -3.15 -0.63", "from_the_nearest_atom_with_the_most_spin_Å": 2.51, "neighbours": "1 C at 1.66 Å and 3 Si at 1.92 to 1.94 Å", "spin_on_each_atom": {"HSE06": 0.055, "DD-PBE0": 0.056, "r²SCAN": 0.058, "PBEsol": 0.059, "PBEsol on the mesh": 0.061}, "spin_in_its_sphere_in_HSE06": {"s": 0.008, "p": 0.03}, "isotropic_a_MHz": {"HSE06": 51.2, "DD-PBE0": 49.4, "r²SCAN": 56.0, "PBEsol": 45.6, "PBEsol on the mesh": 49.7}, "core's_part_of_a_in_HSE06_MHz": -4.95, "axial_b_MHz": {"HSE06": 5.74, "DD-PBE0": 5.87, "r²SCAN": 6.0, "PBEsol": 6.1, "PBEsol on the mesh": 6.15}, "principal_values_in_HSE06_MHz": [62.7, 45.6, 45.3], "axis_of_b_in_HSE06": "0.34 0.94 0.09"}, {"nucleus": "²⁹Si", "count": 1, "place_Å": "2.25 -1.58 -0.06", "from_the_nearest_atom_with_the_most_spin_Å": 1.9, "neighbours": "4 C at 1.87 to 1.90 Å", "spin_on_each_atom": {"HSE06": 0.007, "DD-PBE0": 0.009, "r²SCAN": 0.004, "PBEsol": 0.011, "PBEsol on the mesh": 0.011}, "spin_in_its_sphere_in_HSE06": {"s": -0.004, "p": -0.009, "d": 0.011}, "isotropic_a_MHz": {"HSE06": 34.4, "DD-PBE0": 31.2, "r²SCAN": 34.6, "PBEsol": 25.3, "PBEsol on the mesh": 24.0}, "axial_b_MHz": {"HSE06": 0.85, "DD-PBE0": 0.69, "r²SCAN": 0.8, "PBEsol": 0.42, "PBEsol on the mesh": 0.49}, "principal_values_in_HSE06_MHz": [36.1, 33.6, 33.4], "axis_of_b_in_HSE06": "-0.60 0.80 -0.02"}, {"nucleus": "²⁹Si", "count": 1, "place_Å": "0.71 -0.70 -2.57", "from_the_nearest_atom_with_the_most_spin_Å": 1.91, "neighbours": "4 C at 1.86 to 1.91 Å", "spin_on_each_atom": {"HSE06": 0.014, "DD-PBE0": 0.015, "r²SCAN": 0.01, "PBEsol": 0.017, "PBEsol on the mesh": 0.016}, "spin_in_its_sphere_in_HSE06": {"s": -0.004, "p": -0.008, "d": 0.011}, "isotropic_a_MHz": {"HSE06": 31.9, "DD-PBE0": 28.9, "r²SCAN": 31.8, "PBEsol": 22.9, "PBEsol on the mesh": 23.0}, "axial_b_MHz": {"HSE06": 1.59, "DD-PBE0": 1.45, "r²SCAN": 1.66, "PBEsol": 1.16, "PBEsol on the mesh": 1.12}, "principal_values_in_HSE06_MHz": [35.1, 31.5, 29.1], "axis_of_b_in_HSE06": "-0.07 0.51 0.86"}, {"nucleus": "²⁹Si", "count": 1, "place_Å": "-2.32 -4.16 -0.07", "from_the_nearest_atom_with_the_most_spin_Å": 4.29, "neighbours": "4 C at 1.88 to 1.92 Å", "spin_on_each_atom": {"HSE06": 0.014, "DD-PBE0": 0.014, "r²SCAN": 0.015, "PBEsol": 0.015, "PBEsol on the mesh": 0.015}, "spin_in_its_sphere_in_HSE06": {"s": 0.002, "p": 0.007, "d": 0.001}, "isotropic_a_MHz": {"HSE06": -19.2, "DD-PBE0": -19.2, "r²SCAN": -21.0, "PBEsol": -18.9, "PBEsol on the mesh": -19.6}, "axial_b_MHz": {"HSE06": -2.74, "DD-PBE0": -2.79, "r²SCAN": -2.83, "PBEsol": -2.85, "PBEsol on the mesh": -2.87}, "principal_values_in_HSE06_MHz": [-24.7, -16.6, -16.3], "axis_of_b_in_HSE06": "0.81 0.44 -0.39"}, {"nucleus": "¹³C", "count": 1, "place_Å": "2.32 -3.35 -0.70", "from_the_nearest_atom_with_the_most_spin_Å": 2.92, "neighbours": "4 Si at 1.87 to 1.90 Å", "spin_on_each_atom": {"HSE06": 0.041, "DD-PBE0": 0.043, "r²SCAN": 0.043, "PBEsol": 0.047, "PBEsol on the mesh": 0.041}, "spin_in_its_sphere_in_HSE06": {"s": 0.003, "p": 0.023}, "isotropic_a_MHz": {"HSE06": 15.3, "DD-PBE0": 14.2, "r²SCAN": 17.9, "PBEsol": 12.1, "PBEsol on the mesh": 14.5}, "core's_part_of_a_in_HSE06_MHz": -4.64, "axial_b_MHz": {"HSE06": 4.6, "DD-PBE0": 4.78, "r²SCAN": 4.9, "PBEsol": 5.13, "PBEsol on the mesh": 4.23}, "principal_values_in_HSE06_MHz": [24.5, 10.8, 10.6], "axis_of_b_in_HSE06": "-0.35 0.94 0.05"}], "agreement_between_methods": {"about": "Each is against HSE06. The overlap is 1 − Σ|s − s′|/Σ(|s| + |s′|) over all atoms, and is 1 where their spins are the same. The counts and the mean are over the shells above that have a principal value of 5 MHz or more in HSE06, and the mean is of the changes' sizes, in the principal value whose axis lies nearest to that of HSE06's largest.", "DD-PBE0": {"overlap_of_the_atoms'_spins": 0.98, "shells_with_the_same_sign_of_a": "8 of 8", "same_strongest_shell": true, "mean_change_in_the_largest_principal_value_percent": 5}, "r²SCAN": {"overlap_of_the_atoms'_spins": 0.97, "shells_with_the_same_sign_of_a": "8 of 8", "same_strongest_shell": true, "mean_change_in_the_largest_principal_value_percent": 12}, "PBEsol": {"overlap_of_the_atoms'_spins": 0.9, "shells_with_the_same_sign_of_a": "8 of 8", "same_strongest_shell": true, "mean_change_in_the_largest_principal_value_percent": 16}}, "host_crystal": {"space_group": "P6_3mc", "primitive_cell_Å": ["3.0779 0.0000 0.0000", "-1.5390 2.6655 0.0000", "0.0000 0.0000 10.0772"], "supercell_matrix": [[0, 4, 0], [2, -1, -1], [-5, -2, 0]], "nearest_image_Å": 12.3}, "run_times": ["a rough start in PBEsol or PBEsol+U, an HSE06 relaxation, and the couplings in HSE06 and then in the three other methods, and in PBEsol on a mesh, in VASP (160 atoms): 2,652 s on 16 vCPUs (Intel Xeon)."]}